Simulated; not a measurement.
{"formula": "Rh2Zn13", "space_group": "P-1", "property": "orbital make-up of the electronic states", "method": {"name": "r²SCAN, with Löwdin's projections of the states", "program": "our DFT code", "known_error": "In our tests on 61 crystals, our DFT code and VASP agreed within 0.05 eV on a centre and 1 point on a share nine times in ten, but another choice of orbitals often changes a share by 10 to 60% of itself, and typically moves a centre by 0.1 eV, or by 0.3 for an early metal's d and 0.7 for a metal's p."}, "notes": ["Our DFT code projects the states on free atoms' orbitals, made orthogonal by Löwdin's method, and our own script averages over energy, so counts and shares are approximate.", "A shell's centre is the mean energy of the middle 80% of its filled states, over all its element's atoms, and its marks are the means around their 10% and 90% points. Its count includes its share of the bonds, so a formally empty shell has one too.", "In our tests against measurement (in arXiv:1505.05245 and arXiv:2007.11150), r²SCAN put the d states of Zn and Cd 1.6 to 3.2 eV too high.", "Energies are from the Fermi level, and states are counted down to −12 eV, or −17 for Zn 3d. A shell may have gaps between its marks, so its centre is a mean and needn't be a level. Weight in a distant band can pull a mark far out, and the centre too.", "Densities of states are of both spins, and are converged to about 5%, except beside narrow peaks and in dips. Those at the Fermi level are averaged over about 0.1 eV, so beside a steep edge they take in its tail."], "caution": "Some of these results are doubtful; see the notes after them.", "values": {"filled_shells": {"Rh 4d": {"electrons_per_atom": 8.9, "centre_eV": -2.54, "lower_mark_eV": -5.0, "upper_mark_eV": -1.1}, "Zn 3d": {"electrons_per_atom": 10.0, "centre_eV": -7.79, "lower_mark_eV": -8.5, "upper_mark_eV": -7.2}}, "states_at_the_fermi_level_per_eV_per_atom": 0.28, "mean_states_per_eV_per_atom_in_ranges_from_the_fermi_level": {"−1.5 to 0 eV": 0.34, "−0.3 to 0 eV": 0.28, "0 to 0.3 eV": 0.25, "0 to 1.5 eV": 0.22}, "shares_at_the_fermi_level_percent": {"Rh 4d": 24, "Zn 3d": 2, "the rest": 74}, "states_at_the_fermi_level_per_eV_per_atom_of_its_element": {"Rh 4d": 0.49, "Zn 3d": 0.007}}, "structure": {"cell": {"a": 5.119, "b": 6.483, "c": 6.774, "alpha": 93.2, "beta": 106.85, "gamma": 98.59}, "sites": [["Rh", "2i", 0.2765, 0.1412, 0.3748], ["Zn", "1a", 0, 0, 0], ["Zn", "2i", 0.0364, 0.6047, 0.8504], ["Zn", "2i", 0.0792, 0.2319, 0.7011], ["Zn", "2i", 0.2569, 0.8983, 0.675], ["Zn", "2i", 0.2763, 0.5299, 0.5257], ["Zn", "2i", 0.3839, 0.7616, 0.2345], ["Zn", "2i", 0.424, 0.3261, 0.0791]], "relaxed_in": "r²SCAN", "starting_structure": "a calculated one from the Alexandria database"}, "ground_state": {"method": "r²SCAN", "program": "our DFT code", "energy_above_hull_meV_per_atom": 46, "magnetic_order": "none"}, "notes_on_the_results": {"notes": ["Within 1.5 eV of the Fermi level the density of states, per eV and atom and averaged over about 0.1 eV, is highest (0.44) at the lower end of that range. Within 1.5 eV of the Fermi level it is lowest (0.19) at +1.25 eV.", "The rest of the states lies in shells that aren't named, such as most elements' outer s, or in no orbital, as between the atoms. At the Fermi level it is so large that the named shells are a poor description. Most metals' empty p shells aren't projected on, so their neighbours' counts and shares take in part of that weight."]}, "run_times": {"this_property": ["Our DFT code, r²SCAN single point with density of states (15 atoms, 288 k-points, 1,540-point k-mesh for the density of states): 1.7 min on 16 vCPUs (AMD EPYC)."]}}